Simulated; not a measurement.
{"formula": "MnTiTe4", "space_group": "P2/m", "property": "Bader charges", "method": {"name": "r²SCAN+rVV10, with Bader's analysis of the density", "program": "our DFT code", "known_error": "In our tests on over 100 crystals, our DFT code's and VASP's mean charges of an element differed by 0.01 e in the median, and by about 0.3 e at most, in perchlorates, where our DFT code's match a calculation with all the electrons."}, "notes": ["Sites are numbered by element in the order of the structure's list, and are given only where an element's atoms differ by 0.05 e or more.", "A Bader charge is not an oxidation state: in a salt it's usually smaller, and in an alloy it also counts how the atoms share the space.", "Our own script averages the atoms' charges, and gives any maximum of the density on a bond between two like atoms of a non-metal or metalloid to those atoms.", "Electrons between the atoms, as in an electride, count as an atom's unless the density has a maximum there.", "The values leave out spin–orbit coupling.", "The remaining notes are on the crystal's structure and ground state.", "r²SCAN+rVV10 can give a metal moments that are too large, or that the real one lacks, and can choose the wrong order."], "caution": "The crystal's structure or ground state is in some doubt; see the notes after the results.", "structure": {"cell": {"a": 6.547, "b": 3.799, "c": 7.017, "beta": 107.89}, "sites": [["Mn", "1a", 0, 0, 0], ["Ti", "1e", 0.5, 0.5, 0], ["Te", "2m", 0.2482, 0, 0.7499], ["Te", "2n", 0.2445, 0.5, 0.246]], "relaxed_in": "r²SCAN+rVV10", "starting_structure": "a calculated one from the Alexandria database"}, "values": {"mean_charges_e": {"Mn": 0.86, "Ti": 1.5, "Te": -0.59}, "charges_of_unlike_sites_e": {"Te1": -0.63, "Te2": -0.56}, "mean_basin_volumes_Å3": {"Mn": 12.3, "Ti": 10.8, "Te": 35.7}}, "ground_state": {"method": "r²SCAN+rVV10", "program": "our DFT code", "energy_above_hull_meV_per_atom": 32, "magnetic_order": "ferromagnetic"}, "notes_on_the_results": {"notes": ["The remaining notes are on the crystal's structure and ground state.", "Another structure of this formula, one built by analogy with a form of TiTaTe₄, in space group P-3m1, lies 19 meV per atom below the crystal."]}, "run_times": {"this_property": ["Our DFT code, r²SCAN+rVV10 single point with Bader charges (6 atoms, 560 k-points, spin-polarised): 43 s on 16 vCPUs (Intel Xeon)."]}}